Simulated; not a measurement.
{"formula": "SiS2", "space_group": "P2_1/c", "property": "point defect", "of": {"defect": "interstitial S"}, "method": {"name": "r²SCAN+rVV10 supercell at one k-point, searched from several starting structures in PBEsol, corrected for its size, and set against HSE06's band edges", "program": "VASP 6.6.1, with our DFT code for the band edges and the permittivity, and pydefect 0.10.1 for the correction", "known_error": "This sort of defect wasn't checked systematically, but donors' levels deeper than 0.1 eV were 0.4 eV from measured ones on average, and anion vacancies' 0.6 eV; formation energies were 0.5 eV off for Schottky and Frenkel pairs, nearly all in halides, and a like calculation of neutral oxygen vacancies was 0.8 eV off."}, "notes": ["Charges from +2 to −2 were calculated, in a supercell of 48 atoms whose images lie 10.8 Å apart. There, at one mean-value k-point, away from Γ, VASP relaxed 19 defect structures with PBEsol, and then, with r²SCAN+rVV10, the best at each charge that the defect held. A relaxation stops, often at its first step in the second functional, once it is predicted to gain under 4 meV more in the first or 8 meV in the second, and that gain is counted. One that runs out of steps may have up to 50 meV left. The size correction (after Kumagai and Oba) uses a static permittivity of 4.1 to 6.7 by axis.", "The remaining notes are on the crystal's structure and ground state.", "The gap in r²SCAN+rVV10 is typically 20 to 30% too narrow, by our tests."], "caution": "Some of these results are doubtful; see the notes after them.", "values": {"host_band_gap_eV": 4.08, "stable_charges": [1, 0, -2], "transition_levels": [{"charges": "+1/0", "above_valence_band_eV": 0.79, "below_conduction_band_eV": 3.29}, {"charges": "0/-2", "above_valence_band_eV": 3.43, "below_conduction_band_eV": 0.65}], "formation_energy_with_fermi_level_at_valence_band_top_eV": {"+2": 0.39, "+1": 0.17, "0": 0.96, "-2": 7.82}, "formation_energy_with_fermi_level_in_mid_gap_eV": 0.96, "growth_for_these_energies": {"favours_the_defect": "most", "chemical_potentials_from_elements_at_0_K_eV": {"S": 0.0}, "in_equilibrium_with": ["elemental S"]}, "opposite_growth": {"chemical_potentials_from_elements_at_0_K_eV": {"S": -1.13}, "in_equilibrium_with": ["elemental Si"], "adds_to_formation_energy_eV": 1.13}, "unpaired_electrons": {"+1": 1, "0": 0, "-2": 0}}, "structure": {"cell": {"a": 6.192, "b": 7.814, "c": 5.843, "beta": 103.78}, "sites": [["Si", "4e", 0.1223, 0.1352, 0.1171], ["S", "4e", 0.2286, 0.6065, 0.5115], ["S", "4e", 0.2521, 0.1412, 0.4903]], "relaxed_in": "r²SCAN+rVV10", "starting_structure": "a calculated one from the Materials Project"}, "ground_state": {"method": "r²SCAN+rVV10", "program": "our DFT code", "energy_above_hull_meV_per_atom": 0, "magnetic_order": "none"}, "notes_on_the_results": {"notes": ["Aligned by the mean electrostatic potential, HSE06's valence-band top lies 0.45 eV below r²SCAN+rVV10's, and its conduction-band bottom 0.25 eV above r²SCAN+rVV10's, whose gap is 3.38 eV with the supercell's settings. Unless it is said below, a deep level stays put while those edges move, so its depth changes by that edge's shift.", "The level (0/−2) takes more than one electron at once (negative U), and there the charge −1 lies 0.21 eV higher with its hole self-trapped (and its self-interaction taken out).", "At a charge of −2, it has 2 Si at 2.11 to 2.14 Å, and 2 S atoms have moved 0.8 to 1.1 Å away from it. At a charge of 0, it has 1 S at 2.04 Å and 1 Si at 2.11 Å, and one S atom has moved 1.1 Å away from it. At a charge of +1, with one unpaired electron and 66% of the atoms' spin on two S, it has 1 S at 1.99 Å and 1 Si at 2.19 Å, and one S atom has moved 1.0 Å away from it.", "At a charge of +2 it or the atoms near it can rearrange, but the best such structure that was found misses being stable by 0.22 eV where it comes nearest: it has 2 S at 2.04 to 2.12 Å, and one S atom has moved 0.8 Å towards it.", "The following capture's numbers are only for information, and aren't settled, since one of its two states is never stable. At a charge of −1 the defect can capture an electron from the conduction-band bottom, which frees 0.86 eV. The atoms then move, by 4.3 amu^½ Å in mass-weighted distance, and give 0.71 eV to phonons, so the emission peaks at 0.15 eV. Of that relaxation, 0.15 eV is the correction for the cell's size, mostly for the ions' polarisation beyond it. The motion and its forces are only those within the cell. By the forces that set off that motion, the phonons' mean energy is 40 meV, and so the Huang–Rhys factor is 18. That makes the band 0.40 eV wide at half its height in the cold, and 0.49 eV at 300 K. The two states' parabolas cross 0.01 eV up, which is the classical barrier to capture without light. Any error in HSE06's gap passes into these energies. This capture is at the level (−1/−2), 3.22 eV above the valence-band top and 0.86 eV below the conduction-band bottom. That isn't among the levels above, since the state at a charge of −1 misses being stable by 0.21 eV where it comes nearest. In that state the hole traps itself. It is shared by two S, which close from 2.77 to 2.46 Å and hold 36% and 25% of its orbital.", "At a charge of −2 at least one starting structure didn't settle, or rearranged the whole cell, and is left out.", "With the Fermi level at the valence-band top, the formation energy is 4.60 eV at a charge of −1. By these runs that charge is never stable.", "With the Fermi level less than 0.17 eV below the conduction-band bottom its energy is below zero, so it would form until it had pushed the Fermi level back.", "The size correction reaches 1.7 eV, so the energy at a charge of +2 is less sure. Each charge's spin was chosen in PBEsol, at a k-point that splits degenerate levels, so a higher one may be the true one. Only its likeliest places were calculated, so a lower one may have been missed. Only the nearest neighbours are listed, so longer bonds may be left out. HSE06 often makes so wide a gap too narrow, by a few tenths of an eV or, in the widest, by over 2 eV, so levels may lie further from one edge or both than is given, and one just inside the true gap may be missed. The edges' error also passes into the formation energies of charged states, and of those with a shallow or localised carrier."]}, "run_times": {"this_property": ["Our DFT code, r²SCAN single point, 2 runs (12 atoms): 7 s (36 k-points) and 8 s (150 k-points) on 4 vCPUs.", "Our DFT code, r²SCAN single point with band energies, 3 runs (12 atoms): from 8 s (36 k-points, bands at 20 k-points) to 20 s (36 k-points, bands at 109 k-points) on 4 vCPUs (Intel Xeon), summing to 38 s.", "Our DFT code, HSE06 single point with band energies (12 atoms, 20 k-points, bands at 5 k-points): 48 s on 16 vCPUs (AMD EPYC).", "Our DFT code, r²SCAN DFPT Γ-point phonons, permittivity and Born charges with their ground state (12 atoms, 36 k-points, further k-points of its own for the field's response): 50 s on 4 vCPUs (Intel Xeon 6975P-C).", "pydefect, finite-size charge corrections, 24 runs: 2 to 3 s each on 4 vCPUs, summing to 58 s.", "Its runs, timed or not, include those on the perfect crystal, and any on an element, but not those behind its hull of competing phases."]}}